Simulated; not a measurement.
{"formula": "La2GaGe", "space_group": "Amm2", "property": "optical response and colour of a metal", "method": {"name": "r²SCAN", "program": "dft", "known_error": "In our tests on 21 metals, its reflectance near 633 nm missed the measured one by 4 percentage points in the median, but by 19 to 28 in copper, TiN and AuAl₂, and in an earlier test by 38 in VN."}, "notes": ["The spectrum is that of independent particles, without local fields or spin–orbit coupling. The free electrons' damping isn't calculated, but taken as 0.1 eV. The transitions between bands are smeared by 0.1 eV, and their lifetimes, which would smooth peaks and dips, are left out.", "A reflectance is a flat surface's at normal incidence, and the colour is that of its mirror reflection in daylight. They and ε are means over polarisations. The film is free-standing and has that mean ε, and the sunlight is AM1.5G. The sphere is far smaller than the wavelength, and a value for a range is a mean over photon energy.", "These are the figures of the magnetic order that is given, and can change much with that order. The plasma energy and colour can be far off if the moments are false. r²SCAN misplaces the f levels of La, so the transitions from or to them are unreliable.", "The lowest plasmon is taken as the first energy at which ε₁ rises through zero with an ε₂ under 2, or under 5 if that zero is sharp. The strongest peak of energy loss can lie far higher. Over 8 eV ε₁ often grazes zero, so the plasmon can be many eV wide, and another zero could have counted. Its energy hasn't been tested against measurement.", "The remaining notes are on the crystal's structure and ground state.", "r²SCAN can give a metal moments that are too large, or that the real one lacks, and can choose the wrong order."], "caution": "The crystal's structure or ground state is in some doubt; see the notes after the results.", "structure": {"cell": {"a": 4.193, "b": 4.58, "c": 11.493}, "sites": [["La", "2a", 0, 0, 0], ["La", "2b", 0.5, 0, 0.2822], ["Ga", "2a", 0, 0, 0.7107], ["Ge", "2b", 0.5, 0, 0.5706]], "relaxed_in": "r²SCAN", "starting_structure": "a calculated one from the Open Quantum Materials Database"}, "values": {"unscreened_plasma_energy_of_free_electrons_eV": 2.67, "least_unscreened_plasma_energy_over_polarisations_eV": 1.78, "polarisation_of_plasmon_and_onset": "along a", "lowest_plasmon_eV": 12.6, "interband_onset_eV": null, "reflectance_percent": {"450 nm": 50, "550 nm": 48, "633 nm": 48, "650 nm": 48}, "permittivity_at_633_nm": {"ε1": 7.8, "ε2": 18}, "interband_ε2": {"0.5 eV": 13, "0.75 eV": 12, "1 eV": 18, "1.25 eV": 21, "1.5 eV": 17, "2 eV": 18, "3 eV": 14, "5 eV": 8.1}, "colour_CIELAB": {"L*": 75, "a*": 0, "b*": -2, "C*": 2}, "sunlight_absorbed_by_an_opaque_piece_percent": 52, "daylight_through_a_10_nm_film_percent": 25, "width_of_hyperbolic_range_eV": 0.0, "absorption_of_a_small_sphere_in_water_um2_per_um3": {"400 to 700 nm": 13, "700 to 1350 nm": 4.7}, "mean_interband_ε2_from_800_to_2500_nm": 17}, "ground_state": {"method": "r²SCAN", "program": "dft", "energy_above_hull_meV_per_atom": 25, "magnetic_order": "ferromagnetic", "kind_of_order_is_decided_in_this_method": false}, "notes_on_the_results": {"notes": ["The free electrons' plasma energy is 2.67 eV (3.7 along a, 1.8 along b and 2.1 along c). The plasmon is given for light polarised along a, where the crystal conducts best. That polarisation's ε₁ first rises through zero at 0.73 eV, but with an ε₂ of 15 that is too damped to count as a plasmon. The lowest zero that is sharp, or has little loss, is the plasmon at 12.60 eV.", "Up to 8 eV, the mean ε₂ of the transitions between bands has a local peak of 23 at 1.2 eV. For light polarised along a, the ε₂ of the transitions between bands is already over 1 at 0.3 eV, the lowest energy that is looked at, so no onset is given. A clear window, in which it stays under 1 just above the plasmon, is looked for only where the plasmon lies under 5 eV.", "At 633 nm, depending on the polarisation, it reflects 51% along a, 45% along b and 47% along c, a contrast of 6 points.", "The absorption of a small sphere of it in water has no strong, clear peak between 0.5 and 5 eV, but rises to 61 μm² per μm³ by 5 eV. The sphere's plasmon needs ε₁ near −3.5 and a small ε₂.", "From 2.70 eV to 4.05 eV, ε₁ is negative for one polarisation and positive for another, and that is the widest of several such stretches. But to count as hyperbolic it has to be larger in size than ε₂ in both, and no such range is 0.05 eV wide. Within that stretch it comes nearest at 3.60 eV, where ε is −2.8 + 9.9i along a, 1.9 + 11i along b and −1.0 + 9.7i along c.", "The remaining notes are on the crystal's structure and ground state.", "The magnetic order is undecided, since a rougher run with opposed spins, which are slight within the atomic spheres, ended near or below parallel spins and wasn't followed up."]}, "run_times": {"this_property": ["r²SCAN single point with independent-particle optics (4 atoms, 1,760 k-points, 880-point k-mesh for the optics, 81 bands, k·p interpolation between the k-points, spin-polarised): 65 s on 16 vCPUs (AMD EPYC)."]}}